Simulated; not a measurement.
{"formula": "RaPbSn", "space_group": "P3m1", "property": "spin–orbit splittings at the band edges", "method": {"name": "r²SCAN with spin–orbit coupling", "program": "dft", "known_error": "In our tests on 11 semiconductors with no atom heavier than tellurium, r²SCAN's split-off energies were typically 5% under the measured ones (in Carrier and Wei, arXiv:cond-mat/0403409), while its gaps are usually too narrow, and its spin splittings have had only one test against measurement (Sakano et al., arXiv:1205.3005)."}, "notes": ["The bands, and so the gap, were made self-consistent with spin–orbit coupling, with no atom moved.", "The remaining notes are on the crystal's structure and ground state.", "Nearly all the compounds of Ra from which the hull is built are copies of like elements' compounds, so a missing competing phase is likelier than usual.", "Without spin–orbit coupling, the gap in r²SCAN of a compound of Pb, Bi or Po can be far wider than the real one, as it is in PbTe and Bi₂Te₃.", "With spin–orbit coupling a gap in r²SCAN is usually too narrow, so it needn't be nearer the real one than the gap without."], "structure": {"cell": {"a": 4.86, "c": 5.771}, "sites": [["Ra", "1a", 0, 0, 0], ["Pb", "1b", "1/3", "2/3", 0.4029], ["Sn", "1c", "2/3", "1/3", 0.61]], "relaxed_in": "r²SCAN", "starting_structure": "a guess, made by putting other elements into another crystal's structure, with its cell estimated from like compounds, by learned potentials and a fit to DFT's volumes"}, "values": {"r²SCAN_gap_without_the_coupling_eV": 0.14, "r²SCAN_gap_with_the_coupling_eV": 0.0}, "ground_state": {"method": "r²SCAN", "program": "dft", "energy_above_hull_meV_per_atom": 7, "magnetic_order": "none"}, "notes_on_the_results": {"notes": ["With the coupling any gap is under 0.05 eV in this functional, so there are no band edges to tell of."]}, "run_times": {"this_property": ["r²SCAN+SOC single point with band energies (3 atoms, 144 k-points, with a search for the band edges over many further k-points): 83 s on 16 vCPUs (Intel Xeon)."]}}